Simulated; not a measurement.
{"formula": "Mg3CdTe4", "space_group": "P-4m2", "property": "point defect", "of": {"defect": "Mg vacancy", "site": ["Mg", "2f", 0.5, 0.5, 0.2484]}, "method": {"name": "HSE06 supercell at one k-point, with the atoms held where r²SCAN+rVV10 left them after a search in PBEsol, and corrected for its size", "program": "VASP 6.6.1, with our DFT code for the band gap and the permittivities, and pydefect 0.10.1 for the correction", "known_error": "This sort of defect wasn't checked systematically, but donors' levels deeper than 0.1 eV were 0.3 eV from measured ones on average, and anion vacancies' 0.5 eV; it binds localised holes less deeply than our study in r²SCAN, by up to 2 eV in the widest gaps."}, "notes": ["Charges from +4 to −2 were calculated, in a supercell of 48 atoms whose images lie 10.2 Å apart. There, at one mean-value k-point, away from Γ, VASP relaxed 47 defect structures with PBEsol, and then, with r²SCAN+rVV10, the best at each charge that the defect held. A relaxation stops, often at its first step in the second functional, once it is predicted to gain under 4 meV more in the first or 8 meV in the second, and that gain is counted. One that runs out of steps may have up to 50 meV left. The size correction (after Kumagai and Oba) uses a static permittivity of 7.8 to 7.9 by axis. Of two sites it is on the one that is lowest at a charge of −2, by 0.10 eV in PBEsol. Its other charges were started only there, and on another site its levels may differ.", "At a charge of 0 or above, the vacancy's holes can bond the anions around it in many ways. So further starting structures brought those anions together, or moved one towards the empty site. The most promising new structures, if any, were also relaxed in r²SCAN+rVV10, and count where it finds them clearly lower. A still lower one isn't ruled out.", "The remaining notes are on the crystal's structure and ground state.", "The gap in r²SCAN+rVV10 is typically 20 to 30% too narrow, by our tests.", "With spin–orbit coupling a gap in r²SCAN+rVV10 is usually too narrow, so it needn't be nearer the real one than the gap without."], "caution": "Some of these results are doubtful; see the notes after them.", "structure": {"cell": {"a": 4.571, "c": 12.894}, "sites": [["Mg", "1a", 0, 0, 0], ["Mg", "2f", 0.5, 0.5, 0.2484], ["Cd", "1d", 0, 0, 0.5], ["Te", "2g", 0, 0.5, 0.1243], ["Te", "2g", 0, 0.5, 0.6285]], "relaxed_in": "r²SCAN+rVV10", "starting_structure": "a calculated one, made by putting other elements into a structure from the Materials Project or the Crystallography Open Database and relaxing it with the learned potential PET-OMat"}, "values": {"host_band_gap_eV": 2.77, "stable_charges": [2, 0, -1, -2], "further_charges_may_be_stable": true, "transition_levels": [{"charges": "+2/0", "above_valence_band_eV": 0.78, "below_conduction_band_eV": 1.99}, {"charges": "0/-1", "above_valence_band_eV": 0.9, "below_conduction_band_eV": 1.87}, {"charges": "-1/-2", "above_valence_band_eV": 1.03, "below_conduction_band_eV": 1.74}]}, "ground_state": {"method": "r²SCAN+rVV10", "program": "our DFT code", "energy_above_hull_meV_per_atom": 2, "magnetic_order": "none"}, "notes_on_the_results": {"notes": ["VASP then ran HSE06 on six of the defect's structures and on the perfect cell, with the atoms held. Those are the states that were stable in r²SCAN or might become so, and the hybrid hasn't tested any other charge. The valence-band top is the perfect cell's highest level, moved by r²SCAN's step from its k-point to the true top, and the gap of 2.8 eV is HSE06's by our DFT code. These values leave out spin–orbit coupling, which narrows the ground state's gap by 0.25 eV.", "As the Fermi level rises through the gap, the defect's charge goes from +2 to 0, then −1, then −2. (+2/0) lies 0.78 eV above the valence-band top and 1.99 eV below the conduction-band bottom. It takes more than one electron at once, and there the charge +1 lies at most 0.78 eV higher (which is what a free hole adds to the charge of 0), so the size of any negative U isn't known. (0/−1) lies 0.90 eV above the valence-band top and 1.87 eV below the conduction-band bottom. (−1/−2) lies 1.03 eV above the valence-band top and 1.74 eV below the conduction-band bottom.", "Counting from the valence-band top, the study from r²SCAN+rVV10's energies, in the same gap, has (+2/−1) unsettled at 0.56 eV; (−1/−2) at 1.34 eV. That study's energy at a charge of −1 isn't plain r²SCAN's, whose self-interaction tends to spread a carrier. The trapped hole's energy is taken from its orbital, as calculated in the same structure without that carrier.", "At a charge of −2, its 4 nearest Te (at first 2.79 Å away) move about 0.2 Å inwards. At a charge of −1, with one unpaired electron and 69% of the atoms' spin on one Te, its 4 nearest Te (at first 2.79 Å away) move by up to 0.3 Å outwards and 0.3 Å inwards. At a charge of 0, one Te atom nearby moves 1.0 Å towards the site, and then has 1 Te at 2.84 Å, 1 Mg at 2.85 Å and 1 Cd at 2.88 Å, while one other Te atom moves 0.8 Å. At a charge of +2, one Te atom nearby moves 3.5 Å, into the empty site, and then has 3 Te at 2.95 to 2.98 Å.", "With self-interaction taken out, the study in r²SCAN traps a hole 1.34 eV from the valence-band top, at a charge of −1. Methods can differ by half an eV or more on such a carrier, even on one structure.", "At a charge of +2 it has in effect become Te on Mg's site beside a vacancy of Te. No barrier to that change was calculated, so a plain vacancy may persist, with other levels. Only the nearest neighbours are listed, so longer bonds may be left out.", "The charge −1 is stable by only 0.07 eV, which is within this method's error, so it may not be stable at all. HSE06 often makes so wide a gap too narrow, by a few tenths of an eV or, in the widest, by over 2 eV, so levels may lie further from one edge or both than is given, and one just inside the true gap may be missed."]}, "run_times": {"this_property": ["Our DFT code, r²SCAN single point, 2 runs (8 atoms): 7 s (32 k-points) and 13 s (128 k-points) on 4 vCPUs (Intel Xeon).", "Our DFT code, r²SCAN single point with band energies, 3 runs (8 atoms): from 9 s (32 k-points, bands at 3 k-points) to 15 s (147 k-points, bands at 4 k-points) on 4 vCPUs, summing to 38 s.", "Our DFT code, HSE06 single point with band energies (8 atoms, 36 k-points, bands at 2 k-points): 54 s on 16 vCPUs (AMD EPYC).", "Our DFT code, r²SCAN DFPT Γ-point phonons, permittivity and Born charges with their ground state (8 atoms, 72 k-points, further k-points of its own for the field's response): 49 s on 16 vCPUs (AMD EPYC).", "pydefect, finite-size charge corrections, 54 runs: 2 to 4 s each on 4 vCPUs, summing to 2.2 min.", "Its runs, timed or not, include those on the perfect crystal, and the semilocal search for the defect's structures."]}}